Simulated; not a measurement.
{"formula": "CaY2Zn9", "space_group": "R-3m", "property": "Bader charges", "method": {"name": "r²SCAN, with Bader's analysis of the density", "program": "our DFT code", "known_error": "In our tests on over 100 crystals, our DFT code's and VASP's mean charges of an element differed by 0.01 e in the median, and by about 0.3 e at most, in perchlorates, where our DFT code's match a calculation with all the electrons."}, "notes": ["Sites are numbered by element in the order of the structure's list, and are given only where an element's atoms differ by 0.05 e or more.", "A Bader charge is not an oxidation state: in a salt it's usually smaller, and in an alloy it also counts how the atoms share the space.", "Our own script averages the atoms' charges, and gives any maximum of the density on a bond between two like atoms of a non-metal or metalloid to those atoms.", "Electrons between the atoms, as in an electride, count as an atom's unless the density has a maximum there."], "structure": {"cell": {"a": 5.419, "c": 25.479}, "sites": [["Ca", "3a", 0, 0, 0], ["Y", "6c", 0, 0, 0.1421], ["Zn", "3b", 0, 0, 0.5], ["Zn", "6c", 0, 0, 0.335], ["Zn", "18h", 0.1638, 0.8362, 0.2508]], "relaxed_in": "r²SCAN", "starting_structure": "a calculated one from the Alexandria database"}, "values": {"mean_charges_e": {"Ca": 1.36, "Y": 1.51, "Zn": -0.49}, "charges_of_unlike_sites_e": {"Zn1": -0.61, "Zn2": -0.24, "Zn3": -0.55}, "mean_basin_volumes_Å3": {"Ca": 14.3, "Y": 16.8, "Zn": 18.7}}, "ground_state": {"method": "r²SCAN", "program": "our DFT code", "energy_above_hull_meV_per_atom": 38, "magnetic_order": "none"}, "run_times": {"this_property": ["Our DFT code, r²SCAN single point with Bader charges (12 atoms, 500 k-points): 23 s on 4 vCPUs (AMD EPYC)."]}}